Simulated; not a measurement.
{"step": "AlH(CH3)2* → AlH(CH3)* + CH3*", "covered_by": "CH2CHCH2*, 3 in the cell, or 3.3 a nm²", "face": "CoAl(110)", "about": "Part of a network of reactions for the thermal atomic layer deposition of CoAl on itself. The slab was cut from the crystal at rev-vdW-DF2's lattice (a = 2.839 Å), and is 6.2 Å thick, with its lowest 50% of atoms held and Al and Co outermost. It's the face that NiAl and RhAl have lowest in rev-vdW-DF2, and its surface energy is 5% above that of CoAl's own lowest, (210), at the middle of the film's range of chemical potentials. In rev-vdW-DF2's tests of this slab with Cl, CO and an adatom, a finer k-mesh than the energies' moved an energy of adsorption by up to 0.02 eV (0.8%), a wider cell (where the site was the same) by 0.006 eV (0.3%), and more held layers by 0.04 eV (1.9%), where the percentages are of those energies' mean size. The clean slab has no moment in rev-vdW-DF2, but r²SCAN+rVV10 has a magnetic state that is 41 meV an atom lower, which isn't used.", "method": "Plane-wave PAW DFT in our DFT code. rev-vdW-DF2 made the structures and vibrations, from starts that learned potentials proposed, and r²SCAN+rVV10, optB88-vdW and RPBE are single points on those structures. optB88-vdW is close kin to rev-vdW-DF2, so their agreement shows little. RPBE has no dispersion, so it binds large fragments too weakly, to the slab and to each other. A star marks what is adsorbed. Energies are electronic, with no zero-point energy unless they say so. PET-MAD ran with D3 dispersion. The slab is Al32Co32, with its lowest 32 atoms held, in a cell of 0.91 nm² by 22.5 Å, with a dipole correction. Its k-mesh is 2×2 shifted for structures and 3×3 shifted for energies, which are extrapolated from a Gaussian smearing of 0.2 eV. Each energy had a search for lower electronic states. rev-vdW-DF2's also tested for a magnet, and the other methods have spin only where it found one. In a bond or a structure the slab's atoms are marked (s) and the layer's (l), and z is from the slab's highest atom under the layer alone. Atoms count as bonded within 1.22 times the sum of their covalent radii plus 0.1 Å, and hollows of different stacking aren't told apart. Wavenumbers are with the slab held still, so by the reduced mass the stretch of a bond to one of its atoms is too low, by up to about half where that atom is much the lighter. The layer is held still too, so the stretch of a heavy atom's bond to one of its light atoms can be several times too low. The layer's copies are spectators, and whatever the equation names is added to them. Every structure has that same count, which stay whole on the slab but are arranged anew, and its energy is taken against the layer alone, as its own search arranged it, which needn't be the lowest way. What is added can squeeze the spectators into the rest of a small cell, which can cost more than on a wide face at this coverage. Only a metal atom that is added, bare or in a complex, may bond to spectators, and not if one of its ligands is their like. Any other bond to one counts as another species, and so as another step. Whether such a layer would form, or last at a process's temperature, isn't tested here. Each reactant and product is at its lowest found, in a cell of its own with the whole layer. But AlH(CH3)2* was sought by landing the free molecule, so a lower form may lie behind a barrier. A path may pass through such a form, and the values still count from the given one.", "the_layer_alone_in_rev-vdW-DF2": {"copies_by_their_bonds": {"C to 1 Co (×3)": 2, "C to 1 Al and 1 Co; C to 1 Co (×2)": 1}}, "search": "The learned potential PET-MAD began 18 scans and 40 guesses with the bonds half made, tried tops in 112 further arrangements of the spectators, and refined the lowest. DFT tried 2 of its lowest paths, and a lower one may exist. Moves between sites, of the spectators too, are taken to be faster than the step.", "known_errors": ["Against 15 barriers of small molecules on Ru, Rh, Ir and NiAl, derived from measurements (three are those of functionals that match molecular beams, one of them RPBE), the mean absolute error was 0.41 eV (46% of the mean size) in rev-vdW-DF2, 0.50 (55%) in r²SCAN+rVV10, 0.35 (39%) in optB88-vdW and 0.16 (18%) in RPBE. On average rev-vdW-DF2 put the 7 from the gas 0.56 eV (77%) too low, the 5 splittings on the surface 0.29 eV (31%) too low and the 3 recombinations 0.28 eV (22%) too high. In rev-vdW-DF2, 29 differences between them of over 0.2 eV (0.87 on average) were 58% off, and 86% had the right sign. So rev-vdW-DF2 missed our pass mark (0.2 eV and 25%, with differences under 50% off and 85% right in sign). RPBE met it. Trends between faces are barely tested. No measured case had a halogen, a precursor or a large ligand, or was on Mo or a silicide.", "In all 26 whole reactions that were checked against tabulated enthalpies (of metal halides, carbonyls and RuO₄), all four methods put the way from the gaseous precursor to the film too far uphill, by a mean 1.6 to 1.9 eV a molecule (47% to 57% of the mean size). Their spread doesn't show this error, and how it's shared among the steps is unknown.", "That check is of clean faces. Among spectators only two values were checked, water's binding among O on Ru and CO's barrier to burning among O on Rh (with 0.44 of a layer, against the measured 0.5), and the mean absolute error was 0.18 eV (20% of the mean size) in rev-vdW-DF2, 0.33 (37%) in r²SCAN+rVV10, 0.18 (21%) in optB88-vdW and 0.27 (30%) in RPBE. These are too few for a pass.", "A lower arrangement may exist. A fragment that is no step's reactant has seldom had such a start.", "Of 161 random states and tops on covered faces, a search twice as long from another seed found one lower by over 0.1 eV for 29 (18%), by 1.12 eV at most, and only a higher one for 25. It found one for 1 of the 2 that had none.", "In 14 random cases with no spin in the narrower cells, VASP's r²SCAN+rVV10 gave the saddles' heights over their two ends within 0.008 eV of this program's on average (1.0% of their mean size), and 0.04 eV at worst."], "outcome": "The top is a saddle that was converged on DFT's forces, with a negative curvature along its mode. DFT relaxations from its two sides gave the structures before and after it. Those could stop at 0.05 eV/Å, so either may be a shelf and no true minimum.", "top_above_the_reactants_eV": {"covered": {"rev-vdW-DF2": 1.11, "r²SCAN+rVV10": 0.95, "optB88-vdW": 1.17, "RPBE": 1.19, "range": "0.24 eV, 22% of their mean size (0.22 eV without RPBE)"}}, "top_above_the_free_molecule_eV": {"covered": {"rev-vdW-DF2": -1.28, "r²SCAN+rVV10": -1.87, "optB88-vdW": -1.17, "RPBE": 0.04, "range": "1.91 eV, 175% of their mean size (0.70 eV without RPBE)", "signs": "differ, but only by RPBE's"}}, "top_above_the_products_eV": {"covered": {"rev-vdW-DF2": 1.84, "r²SCAN+rVV10": 1.89, "optB88-vdW": 1.79, "RPBE": 1.97, "range": "0.18 eV, 10% of their mean size (0.10 eV without RPBE)"}}, "reaction_energy_eV": {"covered": {"rev-vdW-DF2": -0.73, "r²SCAN+rVV10": -0.94, "optB88-vdW": -0.62, "RPBE": -0.77, "range": "0.32 eV, 42% of their mean size (0.32 eV without RPBE)", "signs": "agree"}, "clean": {"rev-vdW-DF2": -0.62, "r²SCAN+rVV10": -0.85, "optB88-vdW": -0.47, "RPBE": -0.44}}, "entrance": "PET-MAD pressed the molecule through the layer onto the slab and lifted it off in several ways, and DFT relaxed only the highest point of the lowest one or two, with the height of its centre held and springs that keep its bonds from stretching far, which can raise it. A point whose layer then moved by over 0.8 Å is passed over, so the easiest way in may be lower. It lay 4.9 Å from the slab, and at -0.32 eV against the free molecule in rev-vdW-DF2. So no clear barrier over the gas was seen, but the potential may hide one further in. The layer moved by up to 0.6 Å in that relaxation, so a point further in may lie higher.", "rates": {"about": "By transition-state theory, at kT/h over the highest in free energy of the top and the two sides, with no tunnelling, diffusion or count of equivalent paths. Where two fragments meet, a constant is per site, and is to be multiplied by both coverages. The adsorbate's atoms vibrate harmonically on a rigid slab, with imaginary modes and those under 50 cm⁻¹ raised to that, which understates the entropy of what is loosely bound. They leave out the layer's own vibrations and the entropy of its arrangements.", "°C": [200, 300, 400], "forward": {"rev-vdW-DF2_zero_point_change_to_the_top_eV": -0.01, "rev-vdW-DF2_prefactor_over_the_top_at_300_°C_per_s": "2.7e+12", "log10_rate_constant_per_s": {"rev-vdW-DF2": [0.7, 2.7, 4.2], "r²SCAN+rVV10": [2.3, 4.1, 5.3], "optB88-vdW": [0.0, 2.2, 3.7], "RPBE": [-0.2, 2.0, 3.6], "range": [2.5, 2.1, 1.7], "range_without_RPBE": [2.3, 1.9, 1.6]}}, "backward": {"rev-vdW-DF2_zero_point_change_to_the_top_eV": 0.04, "rev-vdW-DF2_prefactor_over_the_top_at_300_°C_per_s": "2.3e+12", "log10_rate_constant_per_s": {"rev-vdW-DF2": [-7.7, -4.2, -1.7], "r²SCAN+rVV10": [-8.2, -4.6, -2.1], "optB88-vdW": [-7.1, -3.7, -1.3], "RPBE": [-9.1, -5.3, -2.7], "range": [2.0, 1.6, 1.4], "range_without_RPBE": [1.1, 0.9, 0.8]}}, "from_the_gas": {"about": "Of an ideal gas that is trapped at every collision, and then either leaves or takes this step, on 15 sites a nm². It assumes a free way to where the path begins, which may be a ready hole in the layer, so the real chance may be orders of magnitude lower.", "collisions_per_site_and_s_at_10_Pa": [11000.0, 9600.0, 8900.0], "log10_chance_per_collision_if_the_way_in_is_free": {"rev-vdW-DF2": [0.0, 0.0, 0.0], "r²SCAN+rVV10": [0.0, 0.0, 0.0], "optB88-vdW": [0.0, 0.0, 0.0], "RPBE": [-7.2, -6.9, -6.7], "range": [7.2, 6.9, 6.7], "range_without_RPBE": [0.0, 0.0, 0.0]}}}, "in_rev-vdW-DF2": {"apart": {"AlH(CH3)2*": "Al to 2 Al and 2 Co; H to 1 Co", "AlH(CH3)*": "Al to 2 Al and 2 Co; H to 1 Co", "CH3*": "C to 1 Al and 2 Co"}, "along_the_path": {"before": {"eV_against_the_top_on_the_structures_mesh": -1.11, "parting_Al1–C2_Å": 2.0, "bonded": "Al to 2 Al and 2 Co; H to 1 Co"}, "top": {"eV_against_the_top_on_the_structures_mesh": 0.0, "parting_Al1–C2_Å": 2.86, "bonded": "Al to 2 Al and 2 Co; C to 1 Al; H to 1 Co"}, "after": {"eV_against_the_top_on_the_structures_mesh": -0.12, "parting_Al1–C2_Å": 3.17, "bonded": "Al to 2 Al and 2 Co; C to 1 Al and 1 Co; H to 1 Co"}}, "at_the_top": {"bonds_to_the_slab_Å": {"Al1–Co(s)": [2.3, 2.39], "Al1–Al(s)": [2.74, 2.79], "C2–Al(s)": [2.14], "H10–Co(s)": [1.54]}, "own_bonds_Å": {"Al1–C6": 1.98, "Al1–H10": 1.89}, "bader_charge_e": 0.01, "bader_charges_e": {"Al1": 1.83, "C2": -0.59, "C6": -0.71}, "work_function_eV": {"the_layer_alone": 4.0, "with_it": 3.83}, "moment_of_the_cell_μB": 0.33, "wavenumbers_cm-1": "62 75 83 126 195 206 253 262 340 371 412 459 613 628 632 637 878 1121 1176 1384 1397 1399 1430 1733 2840 2921 2988 2995 3002 3097", "to_the_nearest_spectators_Å": ["H4–H(l) 1.72", "H4–H(l) 1.73", "Al1–H(l) 3.19"], "structure_Å": "Al1 0.00 0.00 1.73; C2 -1.93 2.10 2.00; H3 -1.06 2.60 2.44; H4 -2.84 2.56 2.38; H5 -1.97 1.08 2.45; C6 0.21 -0.21 3.68; H7 -0.47 -0.96 4.10; H8 1.24 -0.53 3.92; H9 0.04 0.74 4.21; H10 0.88 1.64 1.39; Al(s) -1.72 1.37 0.00; Al(s) 1.66 -1.05 -0.18; Co(s) 0.82 1.30 -0.11; Co(s) -0.80 -0.94 -0.21; H(l) -2.68 4.27 2.37; H(l) -4.55 2.29 2.41; H(l) -1.84 -2.52 2.38"}}, "notes": ["On the clean face's lowest proposed path DFT found no saddle, as it only falls towards the products, so there is no top to compare."], "doubts": ["Some of these results are doubtful; see the notes after them."], "notes_on_the_results": {"doubts": ["In rev-vdW-DF2 1 of 3 starts of AlH(CH3)2* on the clean face didn't stay as they were. The lowest of those became Al(CH3)* + CH3* + H*, 0.41 eV below the given state, which may be short-lived.", "On PET-MAD 37 of 112 starts of AlH(CH3)2* on the clean face broke up, so it may split as it lands. Its state is only the lowest that stayed whole.", "On a rigid slab the saddle has no imaginary mode, so its lowest one is left out of the rates.", "The top has a moment, but r²SCAN+rVV10 would make the whole slab a magnet. So that method ran without spin, and its energy includes rev-vdW-DF2's change with spin, of -0.01 eV.", "In rev-vdW-DF2 the minimum just after the top is shallow, and lies about 1.72 eV above the products' own states. The way on from there wasn't followed, so the barrier may be too low."]}, "run_times": ["a search for a fragment's layers with the learned potential PET-MAD (128 atoms): 2,204 s on 16 vCPUs (AMD EPYC).", "anneals by molecular dynamics, and relaxations with a learned potential, and not DFT (88 atoms): 140 s on one shared H100.", "relaxations with a learned potential, and not DFT (88 atoms): 2 s on one shared H100.", "rev-vdW-DF2 relaxation of a slab in our DFT code, 4 runs (88 atoms): 90 to 140 s each on 16 vCPUs (AMD EPYC).", "rev-vdW-DF2 single point on a slab in our DFT code, with a search for lower electronic states, 5 runs (88 to 98 atoms): 19 to 1,190 s each on 16 vCPUs (AMD EPYC, Intel Xeon).", "a search for a fragment's poses with the learned potential PET-MAD (74 atoms): 850 s on 16 vCPUs (AMD EPYC).", "a search for a step's saddles with the learned potential PET-MAD, 2 runs (74 to 98 atoms): 944 to 1,298 s each on 16 vCPUs (AMD EPYC, Intel Xeon).", "a search for a fragment's poses among spectators with the learned potential PET-MAD (98 atoms): 839 s on 16 vCPUs (AMD EPYC).", "rev-vdW-DF2 search for a saddle and its ends in our DFT code, with the learned potential PET-MAD choosing the steps (98 atoms): 481 s on 16 vCPUs (AMD EPYC).", "r²SCAN+rVV10 single point on a slab in our DFT code, with a search for lower electronic states, 2 runs (88 to 98 atoms): 89 to 159 s each on 16 vCPUs (AMD EPYC, Intel Xeon).", "optB88-vdW single point on a slab in our DFT code, with a search for lower electronic states, 2 runs (88 to 98 atoms): 42 to 342 s each on 16 vCPUs (AMD EPYC, Intel Xeon).", "RPBE single point on a slab in our DFT code, with a search for lower electronic states, 2 runs (88 to 98 atoms): 21 to 214 s each on 16 vCPUs (AMD EPYC).", "rev-vdW-DF2 force constants of an adsorbate by finite differences in our DFT code, 2 runs (98 atoms): 607 to 996 s each on 16 vCPUs (Intel Xeon)."]}